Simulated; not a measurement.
{"formula": "BaCdPH", "space_group": "R-3m", "property": "refractive index and optical absorption", "method": {"name": "r²SCAN by independent particles, moved to HSE06's gap, without excitons, local fields, phonons or spin–orbit coupling", "program": "dft", "known_error": "In our tests on 54 crystals with direct gaps over 1.2 eV, it missed the refractive index measured below the gap by 3% on average, while Abbe numbers were about a quarter too high, and absorption near the edge was often only half the measured."}, "notes": ["The onsets share the error of HSE06's gap. In our tests on 150 semiconductors to which it gave 1 to 4 eV, HSE06 missed the measured gap by 0.3 eV on average, and was up to about 1 eV too narrow in ionic ones.", "Coordinates of k are in the reciprocal axes of the conventional cell."], "caution": "Some of these results are doubtful; see the notes after them.", "values": {"refractive_index_at_long_wavelengths": 2.73, "electronic_permittivity": 7.46, "refractive_index_at_589_nm": 3.3, "refractive_index_at_589_nm_by_polarisation": {"across c": 3.46, "along c": 2.95}, "birefringence_at_long_wavelengths": 0.24, "birefringence_at_589_nm": 0.512, "abbe_number": null, "onset_of_direct_absorption_at_1_per_μm_eV": 1.97, "onset_above_band_gap_eV": 0.57, "onset_of_direct_absorption_at_10_per_μm_eV": 2.39, "direct_absorption_at_589_nm_per_μm": 2.1, "efficiency_of_an_ideal_solar_cell_0.5_μm_thick_by_direct_absorption_percent": 14.9}, "structure": {"cell": {"a": 4.455, "c": 32.524}, "sites": [["Ba", "3a", 0, 0, 0], ["Ba", "3b", 0, 0, 0.5], ["Cd", "6c", 0, 0, 0.2504], ["P", "6c", 0, 0, 0.1034], ["H", "6c", 0, 0, 0.3096]], "relaxed_in": "r²SCAN", "starting_structure": "a calculated one from the Alexandria database"}, "ground_state": {"method": "r²SCAN", "program": "dft", "energy_above_hull_meV_per_atom": 0, "magnetic_order": "none"}, "notes_on_the_results": {"notes": ["Every transition is moved up by 0.45 eV, which makes the least direct gap 1.93 eV, as in HSE06. The band gap in HSE06 is 1.40 eV, and without phonons nothing is absorbed between the two.", "The transition across r²SCAN's least direct gap, at the zone-boundary point k = (0, 0.5, 1), is weak: its Kane energy 2|p|²/m is 0.63 eV, as a mean over polarisations (0.45 across c and 0.97 along c). The first transition at that point whose mean Kane energy is 1 eV or more lies 0.60 eV higher.", "The polarisations' onsets lie close together: their spread, from where one reaches 1 per μm to where all do, is 0.07 eV.", "Up to 9 eV, the mean ε₂, smoothed by 0.1 eV, has peaks of 9.9 at 3.9 eV and 10 at 4.9 eV.", "Light of 589 nm lies above the direct gap, so the index there is the real part of a complex one, which we haven't tested and which can change fast with the wavelength. The mean index rises by 0.3521 from 656 to 486 nm, for an Abbe number of 6.5, which doesn't count, since the crystal absorbs at or near those wavelengths.", "Sunlight (AM1.5G) offers 32.9 mA/cm² above the band gap of 1.40 eV, of which a film 500 nm thick on a mirror, with no reflection at its front, absorbs 15.0 by direct transitions. With only the radiative loss of a perfect absorber with that gap, a film's efficiency would be 14.9%. With so indirect a gap a real film also absorbs with a phonon's help, as silicon does, and could be far more efficient.", "The remaining notes are on the crystal's structure and ground state.", "At its size, the gap in r²SCAN is typically 20 to 40% too narrow, by our tests, and can be under half the real one."]}, "run_times": {"this_property": ["HSE06 single point with band energies (8 atoms, 100 k-points, bands at 2 k-points): 23 s on 16 vCPUs (Intel Xeon).", "r²SCAN single point with independent-particle optics (8 atoms, 100 k-points, 82 bands, k·p interpolation between the k-points): 46 s on 4 vCPUs (Intel Xeon).", "r²SCAN single point with independent-particle optics (8 atoms, 100 k-points, 1 k-point for the optics, 23 empty bands): 15 s on 4 vCPUs (Intel Xeon).", "Together these used 10 vCPU-minutes."]}}